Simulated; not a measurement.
{"material": "amorphous Al₇₄P₁₆Si₁₀ oxide", "family": "silicate glasses and oxynitrides", "design": {"base": "Al", "second": "Si", "second_percent": 10, "third": "P", "third_percent": 16, "fourth": null, "fourth_percent": 0, "nitrogen": 0}, "nominal_atomic_percent": {"Al": 27.31, "O": 63.1, "P": 5.9, "Si": 3.69}, "method": "One cell of this glass, which learned potentials quenched from the melt and DFT then relaxed. One cell's values scatter about the glass's. Springs kept the hot anions from pairing. So fast a quench leaves more disorder than a real glass has, and the composition may really crystallise or unmix. VASP then calculated the cells in r²SCAN+rVV10 at one k-point, without spin. A cell counts as relaxed if no force is over 0.15 eV/Å. A learned potential proposes how the ions follow a strain or a field, and directions in which it slides are pinned. That can leave one cell's modulus a fifth too high. The moduli are Voigt's averages, an upper bound. Neighbours are counted within 1.32 times the cation's usual distance to its three nearest anions, and their means are over the cations. The mean bond length averages each kind of bond's median. The formation energy is from the elements' crystals and molecules, whose runs had their own cutoff and k-meshes, with no correction. The electrons' responses are plain r²SCAN's. The spectrum is of independent electrons on a finer mesh, with the empty bands raised by HSE06's shift. Tauc's line is fitted where α is 30,000 to 200,000 per cm, and no gap is given where it ends well below the cells' lowest transitions. The index is at 633 nm, from ε∞ in a finite field, with that spectrum's dispersion.", "check_against_measurements": {"summary": "Against measurements on dense films and bulk glasses of oxides and oxynitrides, this method's mean error, and its root-mean-square error in a change, were: density 1% low and 5% (45 cases); Young's modulus 18% low and 21% (29 cases); index 1% high and 3% (34 cases); dielectric constant κ 3% low and 37% (76 cases); Tauc gap 13% low and 23% (31 cases, and 1 with no value). Over amorphous materials of all sorts, they were 1% high and 2% for 50 bond lengths, and 1% high and 13% for 53 coordination numbers. No formation energy or thermal conductivity was compared.", "properties": {"density": {"bar": "met", "least_change_taken_as_resolved": "12%"}, "Young's modulus": {"bar": "missed, with an error in a change of 21% (23% among films), against a bar of 11% and 64% for predicting no change", "least_change_taken_as_resolved": "26%"}, "refractive index": {"bar": "missed, with an error in a change of 4.1% among films, against a bar of 3.5% and 19% for predicting no change", "least_change_taken_as_resolved": "7%"}, "dielectric constant κ": {"bar": "missed, with an error in a change of 37% (45% among films), against a bar of 15% and 90% for predicting no change", "least_change_taken_as_resolved": "57%"}, "Tauc gap": {"bar": "missed, with an error in a change of 23%, against a bar of 9% and 39% for predicting no change", "least_change_taken_as_resolved": "26%"}, "mean bond length": {"bar": "missed, with an error in a change of 2.7% among films, against a bar of 2% and 22% for predicting no change", "least_change_taken_as_resolved": "4%"}, "mean coordination number": {"bar": "missed, with an error in a change of 13% (15% among films), against a bar of 10% and 69% for predicting no change", "least_change_taken_as_resolved": "17%"}}}, "atoms_in_the_cell": {"Al": 28, "O": 65, "P": 6, "Si": 4}, "density_g_per_cm3": 2.903, "youngs_modulus_gpa": 118.249, "mean_coordination": 4.368, "mean_bond_length_angstrom": 1.738, "formation_energy_ev_per_atom": -3.023, "bulk_modulus_gpa": 85.79, "shear_modulus_gpa": 46.545, "failures": [], "structure_from_the_learned_potential": {"cubic_cell_side_angstrom": 10.631, "positions_angstrom": {"Al": [[9.821, 10.397, 7.768], [4.655, 7.49, 3.189], [2.434, 5.812, 2.8], [9.088, 8.143, 6.555], [6.911, 8.989, 4.348], [4.74, 2.998, 7.538], [8.118, 8.769, 1.043], [1.655, 9.105, 7.244], [8.745, 0.883, 10.532], [4.293, 7.675, 8.202], [5.531, 5.694, 7.056], [4.166, 10.1, 3.176], [6.612, 9.813, 7.388], [1.941, 1.583, 7.962], [1.412, 4.107, 5.45], [2.358, 4.796, 7.918], [9.203, 4.157, 10.198], [3.786, 5.731, 0.026], [6.426, 3.562, 10.211], [7.525, 1.115, 5.197], [3.521, 8.919, 0.339], [3.003, 7.017, 5.806], [5.448, 4.815, 2.672], [4.328, 0.177, 8.494], [0.657, 3.265, 2.941], [0.051, 1.186, 5.373], [7.431, 1.912, 8.347], [9.149, 7.698, 3.444]], "O": [[5.054, 9.22, 7.933], [4.239, 8.501, 1.826], [2.654, 10.482, 7.741], [9.066, 4.132, 7.352], [7.196, 7.59, 0.092], [0.527, 5.326, 8.164], [1.716, 9.371, 0.365], [3.765, 1.855, 8.349], [8.271, 8.01, 5.029], [8.359, 3.724, 4.624], [7.193, 4.22, 2.411], [2.137, 8.629, 5.474], [9.119, 0.686, 4.936], [10.558, 9.068, 6.687], [8.832, 0.872, 8.757], [9.519, 7.638, 1.681], [1.365, 6.559, 1.672], [3.853, 5.387, 1.795], [6.756, 10.221, 5.662], [4.678, 3.448, 3.525], [1.623, 1.512, 9.79], [8.061, 2.676, 10.22], [10.215, 1.378, 0.708], [0.444, 9.697, 8.908], [2.335, 5.46, 6.173], [5.906, 6.344, 3.28], [0.212, 8.362, 3.854], [0.316, 1.048, 7.121], [3.227, 6.809, 4.001], [6.248, 3.248, 8.474], [5.596, 5.199, 0.022], [2.72, 4.935, 9.626], [9.593, 3.607, 2.564], [4.498, 10.37, 10.298], [0.645, 2.636, 4.62], [8.256, 9.252, 7.645], [1.051, 0.015, 4.632], [7.803, 8.91, 2.801], [0.203, 7.581, 10.174], [3.975, 1.038, 4.137], [4.67, 7.057, 6.444], [2.465, 9.45, 3.153], [1.887, 3.202, 7.07], [8.875, 5.878, 3.457], [0.032, 3.298, 9.838], [2.583, 7.671, 7.657], [7.637, 2.29, 6.564], [10.52, 5.122, 5.697], [7.264, 10.595, 0.447], [1.382, 2.827, 1.379], [1.659, 4.53, 3.642], [4.897, 2.548, 5.853], [5.979, 6.66, 8.522], [6.184, 0.673, 8.216], [6.414, 1.777, 4.048], [5.174, 8.918, 4.115], [4.249, 4.649, 7.59], [9.195, 6.582, 7.281], [5.621, 2.165, 0.291], [3.903, 7.466, 10.009], [6.779, 4.932, 6.209], [9.889, 5.322, 0.596], [9.616, 9.659, 0.207], [7.771, 5.078, 9.717], [5.215, 0.276, 2.078]], "P": [[10.081, 5.353, 7.129], [8.488, 4.438, 3.22], [1.402, 9.253, 4.216], [0.378, 9.11, 10.306], [0.705, 2.261, 0.105], [4.958, 2.184, 4.363]], "Si": [[5.666, 0.591, 0.618], [6.717, 6.293, 9.941], [10.597, 6.667, 0.927], [7.922, 3.864, 6.179]]}}, "structure_relaxed_by_dft": {"cubic_cell_side_angstrom": 10.62, "positions_angstrom": {"Al": [[9.807, 10.388, 7.759], [4.653, 7.489, 3.193], [2.438, 5.804, 2.792], [9.078, 8.137, 6.544], [6.905, 8.981, 4.339], [4.736, 2.997, 7.534], [8.11, 8.766, 1.04], [1.647, 9.098, 7.241], [8.736, 0.877, 10.525], [4.288, 7.666, 8.19], [5.519, 5.688, 7.039], [4.15, 10.102, 3.182], [6.6, 9.804, 7.386], [1.943, 1.587, 7.959], [1.416, 4.102, 5.444], [2.35, 4.792, 7.912], [9.195, 4.149, 10.176], [3.783, 5.722, 0.027], [6.417, 3.56, 10.204], [7.518, 1.114, 5.195], [3.508, 8.904, 0.34], [2.994, 7.016, 5.796], [5.45, 4.814, 2.679], [4.324, 0.183, 8.483], [0.665, 3.254, 2.941], [0.055, 1.186, 5.373], [7.423, 1.914, 8.346], [9.141, 7.689, 3.435]], "O": [[5.043, 9.211, 7.919], [4.231, 8.478, 1.822], [2.65, 10.473, 7.732], [9.053, 4.134, 7.349], [7.186, 7.592, 0.088], [0.524, 5.314, 8.158], [1.707, 9.35, 0.36], [3.76, 1.862, 8.35], [8.255, 7.993, 5.021], [8.344, 3.722, 4.614], [7.19, 4.224, 2.405], [2.125, 8.617, 5.467], [9.112, 0.684, 4.94], [10.544, 9.065, 6.668], [8.818, 0.865, 8.749], [9.51, 7.632, 1.673], [1.372, 6.547, 1.661], [3.861, 5.376, 1.795], [6.754, 10.207, 5.661], [4.679, 3.449, 3.529], [1.627, 1.502, 9.786], [8.058, 2.673, 10.208], [10.21, 1.367, 0.707], [0.441, 9.665, 8.886], [2.322, 5.463, 6.169], [5.903, 6.342, 3.3], [0.214, 8.351, 3.844], [0.319, 1.046, 7.12], [3.219, 6.811, 3.992], [6.242, 3.252, 8.467], [5.592, 5.199, 0.011], [2.716, 4.922, 9.619], [9.591, 3.604, 2.566], [4.486, 10.35, 10.286], [0.645, 2.633, 4.619], [8.244, 9.24, 7.643], [1.042, 0.013, 4.625], [7.798, 8.908, 2.798], [0.198, 7.559, 10.152], [3.958, 1.05, 4.138], [4.662, 7.053, 6.428], [2.459, 9.446, 3.15], [1.883, 3.199, 7.063], [8.877, 5.871, 3.448], [0.036, 3.285, 9.827], [2.578, 7.665, 7.649], [7.631, 2.284, 6.562], [10.508, 5.111, 5.691], [7.256, 10.578, 0.45], [1.389, 2.811, 1.38], [1.664, 4.524, 3.637], [4.896, 2.551, 5.851], [5.97, 6.655, 8.503], [6.172, 0.678, 8.209], [6.401, 1.766, 4.051], [5.166, 8.922, 4.112], [4.239, 4.647, 7.575], [9.197, 6.58, 7.27], [5.616, 2.157, 0.28], [3.895, 7.453, 9.993], [6.773, 4.936, 6.195], [9.872, 5.304, 0.602], [9.607, 9.641, 0.198], [7.771, 5.077, 9.7], [5.2, 0.276, 2.079]], "P": [[10.072, 5.347, 7.121], [8.486, 4.435, 3.214], [1.397, 9.245, 4.211], [0.375, 9.086, 10.285], [0.71, 2.251, 0.107], [4.951, 2.186, 4.365]], "Si": [[5.652, 0.585, 0.616], [6.715, 6.29, 9.924], [10.585, 6.651, 0.922], [7.91, 3.858, 6.171]]}}, "run_times": ["melt and quench on the learned potential PET-MAD-S 1.6 (with VASP's single points, to correct its pressure), 6 runs (100 to 103 atoms): 5,012 to 8,479 s each on 4 vCPUs (AMD EPYC).", "r²SCAN+rVV10 relaxation in VASP, 6 runs (100 to 103 atoms): 224 to 359 s each on 16 vCPUs (AMD EPYC, Intel Xeon).", "r²SCAN response to a field in VASP, 4 runs (100 to 103 atoms): 802 to 1,110 s each on 16 vCPUs (AMD EPYC).", "r²SCAN+rVV10 force constants in VASP, 4 runs (100 to 103 atoms): 434 to 740 s each on 16 vCPUs (AMD EPYC, Intel Xeon).", "r²SCAN+rVV10 elastic constants in VASP, 6 runs (100 to 103 atoms): 522 to 833 s each on 16 vCPUs (AMD EPYC, Intel Xeon).", "HSE06 levels in VASP, 4 runs (100 to 103 atoms): 85 to 148 s each on 16 vCPUs (AMD EPYC, Intel Xeon).", "r²SCAN optical spectrum in VASP, 4 runs (100 to 103 atoms): 532 to 639 s each on 16 vCPUs (AMD EPYC, Intel Xeon)."]}